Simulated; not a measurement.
{"formula": "BaCa2V2O8", "space_group": "R-3m", "property": "orbital make-up of the electronic states", "method": {"name": "r²SCAN, with Löwdin's projections of the states", "program": "our DFT code", "known_error": "In our tests on 61 crystals, our DFT code and VASP agreed within 0.05 eV on a centre and 1 point on a share nine times in ten, but another choice of orbitals often changes a share by 10 to 60% of itself, and typically moves a centre by 0.1 eV, or by 0.3 for an early metal's d and 0.7 for a metal's p."}, "notes": ["Our DFT code projects the states on free atoms' orbitals, made orthogonal by Löwdin's method, and our own script averages over energy, so counts and shares are approximate.", "A shell's centre is the mean energy of the middle 80% of its filled states, over all its element's atoms, and its marks are the means around their 10% and 90% points. Its count includes its share of the bonds, so a formally empty shell has one too.", "What a shell has below the lowest energy that is counted, as in the 2s bands of N, O and F, is left out, so its count can be short.", "Energies are from the valence-band top, and states are counted down to −12 eV, or −17 for Ba 5p. A shell may have gaps between its marks, so its centre is a mean and needn't be a level. Weight in a distant band can pull a mark far out, and the centre too.", "The shares of the highest filled and the lowest empty state are means over any states that are degenerate with them. Those within 0.3 eV can differ, since a flatter band nearby can outweigh that state.", "The rest of the states lies in shells that aren't named, such as most elements' outer s, or in no orbital, as between the atoms. Most metals' empty p shells aren't projected on, so their neighbours' counts and shares take in part of that weight.", "The empty d shells of Ba and Ca are projected on for the shares, and not for the counts.", "The d shells of Ba and Ca are wide enough to take in part of the neighbours' states, so their weight in the filled states can be too high.", "These states are calculated without spin–orbit coupling, which would split Ba 5p.", "The remaining notes are on the crystal's structure and ground state.", "In our tests on thirteen oxides of pentavalent V, the gap in r²SCAN was from 13% narrower than the measured one to 30% wider, and more often wider."], "structure": {"cell": {"a": 5.562, "c": 19.699}, "sites": [["Ba", "3a", 0, 0, 0], ["Ca", "6c", 0, 0, 0.2007], ["V", "6c", 0, 0, 0.4095], ["O", "6c", 0, 0, 0.3222], ["O", "18h", 0.1677, 0.8323, 0.107]], "relaxed_in": "r²SCAN", "starting_structure": "a calculated one from the Open Quantum Materials Database"}, "values": {"filled_shells": {"Ba 5p": {"electrons_per_atom": 5.9, "centre_eV": -9.52, "lower_mark_eV": -9.6, "upper_mark_eV": -7.7}, "V 3d": {"electrons_per_atom": 3.0, "centre_eV": -2.85, "lower_mark_eV": -3.6, "upper_mark_eV": -1.9}, "O 2p": {"electrons_per_atom": 5.0, "centre_eV": -1.79, "lower_mark_eV": -3.4, "upper_mark_eV": -0.3}}, "shares_within_0.3_eV_of_the_valence_band_top_percent": {"O 2p": 96, "V 3d": 1, "Ba 5d": 1, "Ca 3d": 1, "the rest": 2}, "shares_within_0.3_eV_of_the_conduction_band_bottom_percent": {"V 3d": 68, "O 2p": 22, "Ca 3d": 5, "Ba 5d": 1, "the rest": 4}, "shares_of_the_highest_filled_state_percent": {"O 2p": 99, "the rest": 1}, "shares_of_the_lowest_empty_state_percent": {"V 3d": 69, "O 2p": 17, "Ca 3d": 8, "Ba 5d": 1, "the rest": 6}}, "ground_state": {"method": "r²SCAN", "program": "our DFT code", "energy_above_hull_meV_per_atom": 39, "magnetic_order": "none"}, "notes_on_the_results": {"notes": ["The highest energy at which Ba 5p holds most of the states is −9.30 eV, and the next band begins 5.45 eV above that.", "The remaining notes are on the crystal's structure and ground state.", "The crystal lies 39 meV per atom above another structure of this formula, one from OQMD in space group R-3."]}, "run_times": {"this_property": ["Our DFT code, r²SCAN single point with density of states, 2 runs (13 atoms, 6×6×6 k-mesh, 12×12×12 k-mesh for the density of states): 15 to 20 s each on 16 vCPUs (AMD EPYC).", "Of these, the runs added for the analysis of the shells (methods run: r²SCAN) used 4.0 vCPU-minutes.", "Of these, the runs added for the analysis of the band edges (methods run: r²SCAN) used 5.3 vCPU-minutes.", "A calculation may also rest on runs that weren't added for it."]}}